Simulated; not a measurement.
{"formula": "Sc3RhAl3Si2", "space_group": "P-62m", "property": "electron–phonon coupling and superconductivity", "method": {"name": "Harmonic phonons and their coupling to the electrons by linear response in r²SCAN, without spin–orbit coupling, and then the isotropic Eliashberg equations, with an assumed μ* of 0.13, the conventional value (arXiv:cond-mat/9604124), which we take at the phonons' root mean square energy", "program": "dft", "known_error": "In our tests on 39 superconductors it gave 0.3 to 5.5 times the measured transition temperature, and typically 1.3 times, on 20 its λ was typically 1.5 times the value inferred from experiment, and a few metals that hardly superconduct, or don't, got transitions of up to 12 K."}, "notes": ["The mesh of phonons stands for a supercell 12 Å wide. The electrons' smearing of 0.4 eV, with which the phonons were calculated, can hide a weak charge-density wave. For the sums over the Fermi surface, the phonons and their coupling were interpolated onto a much denser mesh.", "With an eighth of the points on the mesh for the Fermi surface, λ comes out within 1%. The full mesh's density of states is within 3% of the converged one. The phonons' own mesh wasn't refined. At q = (0, 0, 0.5) and q = (0.5, 0, 0.5) in the reciprocal axes of the cell that is given, where a distortion would double the primitive cell, the phonons are merely interpolated, so an instability there could be missed.", "A transition temperature of zero means that none was found down to 0.1 K."], "values": {"electron_phonon_coupling_lambda": 0.29, "lambda_by_the_element_that_moves": {"Sc": 0.11, "Rh": 0.06, "Al": 0.06, "Si": 0.05}, "three_lowest_branches_share_of_lambda_percent": 26, "most_strongly_coupled_share_of_the_zone_that_gives_half_of_lambda_percent": 35, "superconducting_temperature_K": 0.0, "superconducting_temperature_at_other_mu_star_K": {"0.10": 0, "0.16": 0}, "superconducting_temperature_anisotropic_K": 0.0, "sommerfeld_coefficient_with_phonon_enhancement_mJ_per_K2_per_mol_of_formula_units": 8.2, "states_of_both_spins_at_fermi_level_per_eV_per_atom": 0.3, "plasma_energy_eV": 2.8, "root_mean_square_fermi_speed_1e6_m_per_s": 0.41, "coupling_weighted_logarithmic_mean_phonon_energy_meV": 24, "coupling_weighted_root_mean_square_phonon_energy_meV": 27, "lambda_times_mean_square_phonon_energy_meV2": 220, "phonon_energy_below_which_half_of_lambda_lies_meV": 23, "highest_phonon_energy_meV": 51}, "structure": {"cell": {"a": 6.592, "c": 4.057}, "sites": [["Sc", "3f", 0.4189, 0, 0], ["Rh", "1a", 0, 0, 0], ["Al", "3g", 0.7602, 0, 0.5], ["Si", "2d", "1/3", "2/3", 0.5]], "relaxed_in": "r²SCAN", "starting_structure": "a calculated one from the Open Quantum Materials Database"}, "ground_state": {"method": "r²SCAN", "program": "dft", "energy_above_hull_meV_per_atom": 0, "magnetic_order": "none"}, "run_times": {"this_property": ["r²SCAN single point, 2 runs (9 atoms): 9 s (96 k-points) and 24 s (768 k-points) on 4 vCPUs (Intel Xeon).", "r²SCAN relaxation (9 atoms, 324 k-points, 2 steps): 20 s on 4 vCPUs (Intel Xeon).", "r²SCAN DFPT electron–phonon coupling with its ground state, Boltzmann resistivity and Eliashberg equations (9 atoms, 324 k-points, 12-point q-mesh, 6,144-point fine k- and q-mesh): 8.6 min on 60 vCPUs (Intel Xeon).", "Together these used 8.7 vCPU-hours."]}}